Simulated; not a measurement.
{"formula": "Ba2Zn2As2O", "space_group": "C2/m", "property": "refractive index and optical absorption", "method": {"name": "r²SCAN by independent particles, moved to HSE06's gap, without excitons, local fields, phonons or spin–orbit coupling", "program": "dft", "known_error": "In our tests on 54 crystals with direct gaps over 1.2 eV, it missed the refractive index measured below the gap by 3% on average, while Abbe numbers were about a quarter too high, and absorption near the edge was often only half the measured."}, "notes": ["The onsets share the error of HSE06's gap. In our tests on 150 semiconductors to which it gave 1 to 4 eV, HSE06 missed the measured gap by 0.3 eV on average, and was up to about 1 eV too narrow in ionic ones.", "Coordinates of k are in the reciprocal axes of the conventional cell.", "The remaining notes are on the crystal's structure and ground state.", "The gap of an oxide of Zn, Cd, In or tetravalent Sn in r²SCAN is often half the real one."], "caution": "Some of these results are doubtful; see the notes after them.", "values": {"refractive_index_at_long_wavelengths": 2.87, "electronic_permittivity": 8.24, "refractive_index_at_589_nm": 3.34, "refractive_index_at_589_nm_by_polarisation": {"nearly perpendicular to the bc plane": 3.07, "at 6° from c": 3.41, "along b": 3.53}, "birefringence_at_long_wavelengths": 0.268, "birefringence_at_589_nm": 0.461, "abbe_number": null, "onset_of_direct_absorption_at_1_per_μm_eV": 1.94, "onset_above_band_gap_eV": 0.46, "onset_of_direct_absorption_at_10_per_μm_eV": 2.59, "direct_absorption_at_589_nm_per_μm": 2.9, "efficiency_of_an_ideal_solar_cell_0.5_μm_thick_by_direct_absorption_percent": 19.4}, "structure": {"cell": {"a": 12.228, "b": 4.127, "c": 7.495, "beta": 122.56}, "sites": [["Ba", "4i", 0.4558, 0, 0.7148], ["Zn", "4i", 0.1906, 0, 0.081], ["As", "4i", 0.1907, 0, 0.7293], ["O", "2a", 0, 0, 0]], "relaxed_in": "r²SCAN", "starting_structure": "a calculated one, made by putting other elements into a structure from the Materials Project or the Crystallography Open Database and relaxing it with the learned potential PET-OMat"}, "ground_state": {"method": "r²SCAN", "program": "dft", "energy_above_hull_meV_per_atom": 0, "magnetic_order": "none"}, "notes_on_the_results": {"notes": ["Every transition is moved up by 0.34 eV, which makes the least direct gap 1.48 eV, as in HSE06. That is also its band gap.", "The transition across r²SCAN's least direct gap, at the zone-boundary point k = (1, 0, 0), is forbidden or nearly so: its Kane energy 2|p|²/m is under 0.01 eV. The first transition at that point whose mean Kane energy is 1 eV or more lies 1.02 eV higher.", "Direct absorption that is under 1 per μm, but can still matter in a thick piece, begins at the least direct gap of 1.48 eV.", "Some polarisation reaches 1 per μm at 1.80 eV, and at 2.42 eV all of them do, a spread of 0.61 eV. The first polarisation lies along b and the last at 52° from a, 90° apart.", "Up to 8 eV, the mean ε₂, smoothed, has a peak of 13 at 4.2 eV.", "Light of 589 nm lies above the direct gap, so the index there is the real part of a complex one, which we haven't tested and which can change fast with the wavelength. The mean index rises by 0.4570 from 656 to 486 nm, for an Abbe number of 5.1, which doesn't count, since the crystal absorbs at or near those wavelengths.", "Sunlight (AM1.5G) offers 29.7 mA/cm² above the band gap of 1.48 eV, of which a film 500 nm thick on a mirror, with no reflection at its front, absorbs 18.1. With only the radiative loss of a perfect absorber with that gap, a film's efficiency would be 19.4%.", "Spin–orbit coupling, which is left out, narrows the band gap by 0.06 eV, and may move the onsets by as much."]}, "run_times": {"this_property": ["HSE06 single point with band energies (7 atoms, 108 k-points, bands at 2 k-points): 24 s on 16 vCPUs (AMD EPYC).", "r²SCAN single point with independent-particle optics, 2 runs (7 atoms, 108 k-points): 15 s (1 k-point for the optics, 21 empty bands) and 4.5 min (41 empty bands) on 4 vCPUs (AMD EPYC).", "Together these used 25 vCPU-minutes."]}}